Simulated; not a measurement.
{"formula": "Gd3YAu4", "space_group": "Pmm2", "property": "electric field gradients and quadrupole couplings", "method": {"name": "r²SCAN", "program": "dft", "known_error": "These runs use the DFT code's usual PAW data, as the ground state did."}, "notes": ["The gradients are for atoms at rest. Vzz is the tensor's principal value of largest size. A coupling is the size of eQVzz/h, for the isotope's tabulated quadrupole moment Q (Stone, IAEA, INDC(NDS)-0833, 2021). A site's number counts its element's sites in the structure's order.", "Spin–orbit coupling is left out, which can move the gradients at and beside Gd and Au. In our tests it moved some heavy elements' by next to nothing, and Bi's in Bi₂Se₃ by over half.", "The gradient at Gd1, Gd2 and Gd3 is less sure than the known error says: in our tests on three metals, Gd's was 0.4 to 1.6 times the measured one.", "The gradients are those of the magnetic state, whose order, uneven filling of the orbitals or slight distortion can give a site a gradient or an asymmetry that the structure's symmetry forbids. Where it makes a site's atoms differ, the largest is given. An NQR line leaves out the hyperfine field of that order, which would split it.", "The remaining notes are on the crystal's structure and ground state.", "r²SCAN can choose the wrong magnetic order in a metal."], "caution": "Some of these results are doubtful; see the notes after them.", "structure": {"cell": {"a": 3.782, "b": 4.652, "c": 11.057}, "sites": [["Gd", "1a", 0, 0, 0], ["Gd", "1b", 0, 0.5, 0.2775], ["Gd", "1c", 0.5, 0, 0.5027], ["Y", "1d", 0.5, 0.5, 0.7767], ["Au", "1a", 0, 0, 0.7275], ["Au", "1b", 0, 0.5, 0.5532], ["Au", "1c", 0.5, 0, 0.2265], ["Au", "1d", 0.5, 0.5, 0.0504]], "relaxed_in": "r²SCAN", "starting_structure": "a guess, made by putting other elements into another crystal's structure, and relaxing or resizing it with learned potentials"}, "values": {"sites": {"Gd1": {"Vzz_1e21_V_per_m2": 3.57, "asymmetry": 0.64, "isotope": "155Gd", "quadrupole_coupling_size_MHz": 109, "highest_NQR_line_MHz": 58.4}, "Gd2": {"Vzz_1e21_V_per_m2": 3.58, "asymmetry": 0.81, "isotope": "155Gd", "quadrupole_coupling_size_MHz": 110, "highest_NQR_line_MHz": 60.7}, "Gd3": {"Vzz_1e21_V_per_m2": -3.37, "asymmetry": 0.9, "isotope": "155Gd", "quadrupole_coupling_size_MHz": 104, "highest_NQR_line_MHz": 58.3}, "Y": {"Vzz_1e21_V_per_m2": -1.02, "asymmetry": 0.82}, "Au1": {"Vzz_1e21_V_per_m2": 18.6, "asymmetry": 0.4, "Vzz_axis": "along a", "isotope": "197Au", "quadrupole_coupling_size_MHz": 246, "highest_NQR_line_MHz": 126}, "Au2": {"Vzz_1e21_V_per_m2": 20.3, "asymmetry": 0.13, "Vzz_axis": "along a", "isotope": "197Au", "quadrupole_coupling_size_MHz": 269, "highest_NQR_line_MHz": 135}, "Au3": {"Vzz_1e21_V_per_m2": 19.3, "asymmetry": 0.09, "Vzz_axis": "along a", "isotope": "197Au", "quadrupole_coupling_size_MHz": 255, "highest_NQR_line_MHz": 128}, "Au4": {"Vzz_1e21_V_per_m2": 20.9, "asymmetry": 0.18, "Vzz_axis": "along a", "isotope": "197Au", "quadrupole_coupling_size_MHz": 277, "highest_NQR_line_MHz": 139}}}, "ground_state": {"method": "r²SCAN", "program": "dft", "energy_above_hull_meV_per_atom": 1, "magnetic_order": "antiferromagnetic", "kind_of_order_is_decided_in_this_method": false}, "notes_on_the_results": {"notes": ["By Löwdin's projections in the DFT code, Au2's d orbitals hold 9.56 electrons, and dxy + dx²−y² − (dxz + dyz)/2 − dz² is −0.02, with z along the axis of Vzz; Au3's d orbitals hold 9.56 electrons, and dxy + dx²−y² − (dxz + dyz)/2 − dz² is −0.02, with z along the axis of Vzz; Au4's d orbitals hold 9.56 electrons, and dxy + dx²−y² − (dxz + dyz)/2 − dz² is −0.02, with z along the axis of Vzz. These counts move charge from anions to cations, so they compare only between sites with like neighbours, and to about 0.03 electron. A positive imbalance makes Vzz more positive, but uneven p orbitals, which aren't counted, often outweigh it.", "The gradient at Au1, Au2, Au3 and Au4 is less sure than the known error says. Those of linear gold(I) were 11 to 38% too small, and those of square-planar gold(III) up to 1.9 mm/s off, most of all where the measured one is near zero.", "At Gd1, Gd2, Gd3 and Y, a coarser mesh of k-points may change the gradient by up to a quarter, or by 0.04 × 10²¹ V/m² where it is small.", "Where the asymmetry is near 1, Vzz's sign and axis say little.", "The remaining notes are on the crystal's structure and ground state.", "The magnetic order is undecided, since the lowest states are too close to rank with confidence."]}, "run_times": {"this_property": ["r²SCAN single point with electric field gradients (16 atoms, 480 k-points, spin-polarised): 10 min on 60 vCPUs (Intel Xeon).", "r²SCAN single point with electric field gradients on a coarser k-mesh as a check (16 atoms, 288 k-points, spin-polarised): 19 min on 16 vCPUs (Intel Xeon).", "r²SCAN single point (16 atoms, 288 k-points, spin-polarised): 17 min on 16 vCPUs (Intel Xeon).", "Together these used 20 vCPU-hours."]}}